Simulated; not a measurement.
{"formula": "TlCaUCl6", "space_group": "P-31c", "property": "refractive index and optical absorption", "method": {"name": "r²SCAN+U by independent particles, moved to HSE06's gap, without excitons, local fields, phonons or spin–orbit coupling", "program": "dft", "known_error": "We have no test on magnets, and in our tests on 54 other crystals with direct gaps over 1.2 eV, it missed the refractive index measured below the gap by 3% on average."}, "notes": ["In a magnet one shift for all transitions is crude, and those within an ion's own shell, which colour many such crystals, are missing. With Tl and uranium, spin–orbit coupling could lower the edge by anything from almost nothing to about 1.2 eV, and no value from this spectrum is corrected for that. If p, d or f levels of Tl and uranium form a band edge, spin–orbit coupling mixes them, which can brighten a weak or forbidden transition, though not one that parity forbids. r²SCAN+U misplaces the f levels of uranium, so the transitions from or to them are unreliable.", "Spin–orbit coupling, which is left out, splits a partly filled f shell, and may change the gap and this spectrum markedly.", "The onsets share the error of HSE06's gap. We have no test on such magnets, and in our tests on four magnetic dioxides of actinides HSE06 missed the measured gap by 0.3 eV on average.", "The remaining notes are on the crystal's structure and ground state.", "The ground state's moments on uranium are the spins alone, without the orbital moments that spin–orbit coupling brings. The real moments on uranium, and their order, may be quite different, or they may vanish.", "In our tests on UO₂, CeO₂ and CeF₃, the gap in r²SCAN+U was about 1 to 3 eV too narrow (against the measured gaps in Chen and Kaltsoyannis, J. Phys. Chem. C 126, 11426, 2022; Lukens et al., Chemical Science, 2023; and Itoh et al., Journal of Luminescence, 2009).", "With spin–orbit coupling a gap in r²SCAN+U is usually too narrow, so it needn't be nearer the real one than the gap without.", "r²SCAN+U can choose the wrong magnetic order, or give one to a crystal that really has none."], "caution": "The crystal's structure or ground state is in some doubt; see the notes after the results.", "structure": {"cell": {"a": 7.253, "c": 13.344}, "sites": [["Tl", "2b", 0, 0, 0], ["Ca", "2c", "1/3", "2/3", 0.25], ["U", "2d", "2/3", "1/3", 0.25], ["Cl", "12i", 0.0037, 0.3716, 0.1353]], "relaxed_in": "r²SCAN+U (U = 1 eV on uranium)", "starting_structure": "a calculated one from the Alexandria database"}, "values": {"refractive_index_at_long_wavelengths": 1.74, "electronic_permittivity": 3.04, "refractive_index_at_589_nm": 1.79, "refractive_index_at_589_nm_by_polarisation": {"across c": 1.8, "along c": 1.77}, "birefringence_at_long_wavelengths": 0.022, "birefringence_at_589_nm": 0.025, "abbe_number": 19, "onset_of_direct_absorption_at_1_per_μm_eV": 3.14, "onset_above_band_gap_eV": 0.01, "onset_of_direct_absorption_at_10_per_μm_eV": 3.5, "direct_absorption_at_589_nm_per_μm": 0, "efficiency_of_an_ideal_solar_cell_0.5_μm_thick_by_direct_absorption_percent": 3.1}, "ground_state": {"method": "r²SCAN+U", "program": "dft", "energy_above_hull_meV_per_atom": 42, "magnetic_order": "ferromagnetic", "kind_of_order_is_decided_in_this_method": false}, "notes_on_the_results": {"notes": ["Every transition is moved up by 0.69 eV, which makes the least direct gap 3.12 eV, as in HSE06. That is also its band gap.", "The transition across r²SCAN+U's least direct gap, at M, is weak: its Kane energy 2|p|²/m is 0.14 eV, as a mean over polarisations (0.12 across c and 0.18 along c). That is summed over the 6 transitions within about 0.03 eV of the lowest. The first transition at that point whose mean Kane energy is 1 eV or more lies 2.95 eV higher.", "The polarisations' onsets lie close together: their spread, from where one reaches 1 per μm to where all do, is 0.01 eV.", "Up to 10 eV, the mean ε₂, smoothed by 0.1 eV, has peaks of 0.99 at 3.6 eV, 2.6 at 6.5 eV and 4.8 at 7.3 eV.", "Sunlight (AM1.5G) offers 1.3 mA/cm² above the band gap of 3.12 eV, of which a film 500 nm thick on a mirror, with no reflection at its front, absorbs 1.2. With only the radiative loss of a perfect absorber with that gap, a film's efficiency would be 3.1%.", "The remaining notes are on the crystal's structure and ground state.", "The magnetic order is undecided, since the lowest states are too close to rank with confidence. The spins lie 7.3 Å or more apart and hardly couple, so they would be paramagnetic at all but the lowest temperatures.", "The gap depends on the order: in r²SCAN+U and on the same k-points, another state, with opposed spins and no net moment, has a gap that is 0.05 eV wider."]}, "run_times": {"this_property": ["HSE06 single point with band energies (18 atoms, 18 k-points, bands at 3 k-points, spin-polarised): 7.0 min on 16 vCPUs (Intel Xeon).", "HSE06 single point with band energies (18 atoms, 18 k-points, bands at 3 k-points, spin-polarised): 2.1 min on 32 vCPUs (AMD EPYC).", "PBEsol+U single point, 7 runs (18 atoms, 2×2×2 k-mesh, spin-polarised): 13 s to 6.3 min each on 4 vCPUs, summing to 23 min.", "PBEsol+U search for the lowest filling of the orbitals (18 atoms, 2×2×2 k-mesh, spin-polarised, light settings): 6.4 min on 4 vCPUs (AMD EPYC).", "r²SCAN+U single point with independent-particle optics, 2 runs (18 atoms, 75 k-points, spin-polarised): 30 s (1 k-point for the optics, 70 empty bands) and 13 min (138 empty bands, k·p interpolation between the k-points) on 16 vCPUs.", "Together these used 8.7 vCPU-hours."]}}